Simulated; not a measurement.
{"formula": "Y3Pt2Zn", "space_group": "P4/mmm", "property": "optical response and colour of a metal", "method": {"name": "r²SCAN", "program": "dft", "known_error": "In our tests on 21 metals, its reflectance near 633 nm missed the measured one by 4 percentage points in the median, but by 19 to 28 in copper, TiN and AuAl₂, and in an earlier test by 38 in VN."}, "notes": ["The spectrum is that of independent particles, without local fields or spin–orbit coupling. The free electrons' damping isn't calculated, but taken as 0.1 eV. The transitions between bands are smeared by 0.1 eV, and their lifetimes, which would smooth peaks and dips, are left out.", "A reflectance is a flat surface's at normal incidence, and the colour is that of its mirror reflection in daylight. They and ε are means over polarisations. The film is free-standing and has that mean ε, and the sunlight is AM1.5G. The sphere is far smaller than the wavelength, and a value for a range is a mean over photon energy. The dip is the lowest clear local minimum from 390 to 750 nm, and its place is only rough.", "The lowest plasmon is taken as the first energy at which ε₁ rises through zero with an ε₂ under 2, or under 5 if that zero is sharp. The strongest peak of energy loss can lie far higher. Over 8 eV ε₁ often grazes zero, so the plasmon can be many eV wide, and another zero could have counted. Its energy hasn't been tested against measurement."], "structure": {"cell": {"a": 3.537, "c": 10.32}, "sites": [["Y", "1a", 0, 0, 0], ["Y", "2g", 0, 0, 0.3266], ["Pt", "2h", 0.5, 0.5, 0.166], ["Zn", "1d", 0.5, 0.5, 0.5]], "relaxed_in": "r²SCAN", "starting_structure": "a calculated one from the Alexandria database"}, "values": {"unscreened_plasma_energy_of_free_electrons_eV": 4.75, "least_unscreened_plasma_energy_over_polarisations_eV": 2.99, "polarisation_of_plasmon_and_onset": "across c", "lowest_plasmon_eV": 10.81, "interband_onset_eV": null, "reflectance_percent": {"450 nm": 34, "550 nm": 50, "633 nm": 55, "650 nm": 56}, "permittivity_at_633_nm": {"ε1": -4.9, "ε2": 11}, "dip_in_reflectance": {"wavelength_nm": 430, "reflectance_percent": 33}, "interband_ε2": {"0.5 eV": 52, "0.75 eV": 58, "1 eV": 33, "1.25 eV": 21, "1.5 eV": 14, "2 eV": 11, "3 eV": 7.6, "5 eV": 11}, "plasmonic_quality_−ε1/ε2_at_633_nm": 0.43, "colour_CIELAB": {"L*": 76, "a*": 1, "b*": 17, "C*": 17}, "sunlight_absorbed_by_an_opaque_piece_percent": 40, "daylight_through_a_10_nm_film_percent": 43, "width_of_hyperbolic_range_eV": 0.0, "absorption_of_a_small_sphere_in_water_um2_per_um3": {"400 to 700 nm": 26, "700 to 1350 nm": 6.5}, "mean_interband_ε2_from_800_to_2500_nm": 35}, "ground_state": {"method": "r²SCAN", "program": "dft", "energy_above_hull_meV_per_atom": 47, "magnetic_order": "none"}, "notes_on_the_results": {"notes": ["The free electrons' plasma energy is 4.75 eV (5.4 across c and 3.0 along c). The plasmon is given for light polarised across c, where the crystal conducts best. That polarisation's ε₁ first rises through zero at 2.56 eV, but with an ε₂ of 6.4 that is too damped to count as a plasmon. The lowest zero that is sharp, or has little loss, is the plasmon at 10.81 eV.", "Up to 8 eV, the mean ε₂ of the transitions between bands has a local peak of 11 at 4.9 eV. For light polarised across c, the ε₂ of the transitions between bands is already over 1 at 0.3 eV, the lowest energy that is looked at, so no onset is given. A clear window, in which it stays under 1 just above the plasmon, is looked for only where the plasmon lies under 5 eV.", "Between 0.5 and 5 eV, a small sphere of it in water absorbs with its most prominent peak at 2.43 eV, where its cross-section for each volume is 33 μm² per μm³ and ε is −1.6 + 6.6i for the polarisation that absorbs most. By 5 eV that cross-section has risen further, to 45. The sphere's plasmon needs ε₁ near −3.5 and a small ε₂.", "From 0.31 eV to 0.73 eV, ε₁ is negative for one polarisation and positive for another, and that is the widest of several such stretches. But to count as hyperbolic it has to be larger in size than ε₂ in both, and no such range is 0.05 eV wide. Within that stretch it comes nearest at 0.51 eV, where ε is −94 + 54i across c and 22 + 95i along c."]}, "run_times": {"this_property": ["r²SCAN single point with independent-particle optics (6 atoms, 432 k-points, 106 bands, k·p interpolation between the k-points): 52 s on 4 vCPUs (AMD EPYC)."]}}